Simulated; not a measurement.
{"formula": "Sr2DyNbO6", "space_group": "P2_1/c", "property": "point defect", "of": {"defect": "interstitial H"}, "method": {"name": "r²SCAN supercell at one k-point, searched from several starting structures in PBEsol, corrected for its size, and set against HSE06's band edges", "program": "VASP 6.6.1, with our DFT code for the band edges and the permittivity, and pydefect 0.10.1 for the correction", "known_error": "Hydrogen's levels were 0.07 eV from measured ones on average in eight semiconductors, though in wide gaps it came out deep where a shallow state is also seen; formation energies were 0.5 eV off for Schottky and Frenkel pairs, nearly all in halides, and a like calculation of neutral oxygen vacancies was 0.8 eV off."}, "notes": ["Charges from +1 to −1 were calculated, in a supercell of 80 atoms whose images lie 11.6 Å apart. There, at one mean-value k-point, away from Γ, VASP relaxed eleven defect structures with PBEsol, and then, with r²SCAN, the best at each charge that the defect held. A relaxation stops, often at its first step in the second functional, once it is predicted to gain under 4 meV more in the first or 8 meV in the second, and that gain is counted. One that runs out of steps may have up to 50 meV left. The size correction (after Kumagai and Oba) uses a static permittivity of 29 to 35 by axis.", "Aligned by the mean electrostatic potential, HSE06's valence-band top lies 0.75 eV below r²SCAN's, and its conduction-band bottom 0.32 eV above r²SCAN's, whose gap is 3.80 eV with the supercell's settings. The 4f electrons of Dy are held in the core, so any band edge, level or trapping that they would bring is left out. Unless it is said below, a deep level stays put while those edges move, so its depth changes by that edge's shift.", "Only its likeliest places were calculated, so a lower one may have been missed. Only the nearest neighbours are listed, so longer bonds may be left out. In such a compound of Nb, HSE06's gap may be too wide as well as too narrow, and the levels' depths err with it. The edges' error also passes into the formation energies of charged states, and of those with a shallow or localised carrier.", "The remaining notes are on the crystal's structure and ground state.", "Dy is calculated as trivalent, with its 4f electrons held in the core, so their moment and levels are left out. Its PAW file is pslibrary's, regenerated with an added f projector that was set by agreement with VASP.", "The gap in r²SCAN is usually too narrow, but the 4f levels that are left out, above all Pr's and Tb's, can really lie inside a wide gap, and make the real one narrower still."], "values": {"host_band_gap_eV": 4.87, "stable_charges": [1, -1], "transition_levels": [{"charges": "+1/-1", "above_valence_band_eV": 4.12, "below_conduction_band_eV": 0.75}], "formation_energy_with_fermi_level_at_valence_band_top_eV": {"+1": -1.98, "-1": 6.25}, "formation_energy_with_fermi_level_in_mid_gap_eV": 0.46, "growth_for_these_energies": {"favours_the_defect": "most", "chemical_potentials_from_elements_at_0_K_eV": {"H": -0.71}, "in_equilibrium_with": ["H₂ gas at 1000 K and 1 bar"]}}, "structure": {"cell": {"a": 5.806, "b": 5.887, "c": 10.067, "beta": 125.01}, "sites": [["Sr", "4e", 0.2583, 0.0375, 0.7496], ["Dy", "2a", 0, 0, 0], ["Nb", "2d", 0.5, 0, 0.5], ["O", "4e", 0.1837, 0.0243, 0.2654], ["O", "4e", 0.2676, 0.6968, 0.0416], ["O", "4e", 0.351, 0.2253, 0.0453]], "relaxed_in": "r²SCAN", "starting_structure": "a calculated one from the Open Quantum Materials Database"}, "ground_state": {"method": "r²SCAN", "program": "our DFT code", "energy_above_hull_meV_per_atom": 0, "magnetic_order_without_4f_moments": "none"}, "notes_on_the_results": {"notes": ["The level (+1/−1) takes more than one electron at once (negative U), and there the charge 0 lies 0.15 eV higher with its electron self-trapped (and its self-interaction taken out).", "At a charge of +1, it has 1 O at 1.00 Å. At a charge of −1, it has 1 Nb at 1.93 Å, 2 O at 2.12 to 2.17 Å, 1 Dy at 2.31 Å and 2 Sr at 2.40 to 2.47 Å, and one O atom has moved 0.8 Å away from it.", "The following capture's numbers are only for information, and aren't settled, since one of its two states is never stable. At a charge of 0 the defect can capture a hole from the valence-band top, which frees 4.26 eV. The atoms then move, by 2.5 amu^½ Å in mass-weighted distance, and give 0.97 eV to phonons, so the emission peaks at 3.29 eV. Of that relaxation, 0.35 eV is the correction for the cell's size, mostly for the ions' polarisation beyond it. The motion and its forces are only those within the cell. By the forces that set off that motion, the phonons' mean energy is 79 meV, and so the Huang–Rhys factor is 12. That makes the band 0.65 eV wide at half its height in the cold, and 0.68 eV at 300 K. The two states' parabolas cross 2.8 eV up, which is the classical barrier to capture without light. Any error in HSE06's gap passes into these energies. This capture is at the level (+1/0), 4.26 eV above the valence-band top and 0.61 eV below the conduction-band bottom. That isn't among the levels above, since the state at a charge of 0 misses being stable by 0.15 eV where it comes nearest. In that state the electron traps itself. 75% of its orbital is on one Nb. The Nb's 6 bonds to O, of 1.91 to 2.27 Å, change by between −0.03 and +0.11 Å.", "With the Fermi level at the valence-band top, the formation energy is 2.28 eV at a charge of 0. By these runs that charge is never stable.", "H₂ is taken as no richer than at 1000 K and 1 bar, and all else is at 0 K. Steam and hydrogen's other gaseous compounds are counted only as solids at 0 K, so in a crystal that hydrogen reduces easily the true formation energy is higher. With the Fermi level less than 1.98 eV above the valence-band top its energy is below zero, so it would form until it had pushed the Fermi level back."]}, "run_times": {"this_property": ["Our DFT code, r²SCAN single point (20 atoms, 36 k-points): 15 s on 4 vCPUs (AMD EPYC).", "Our DFT code, HSE06 single point with band energies (20 atoms, 24 k-points, bands at 5 k-points): 1.9 min on 16 vCPUs (AMD EPYC).", "Our DFT code, r²SCAN single point with band energies (20 atoms, 64 k-points, bands at 4 k-points): 21 s on 4 vCPUs (AMD EPYC).", "Our DFT code, r²SCAN DFPT Γ-point phonons, permittivity and Born charges with their ground state (20 atoms, 36 k-points, 144-point k-mesh for the field's response in a reduced basis): 8.5 min on 16 vCPUs (AMD EPYC).", "pydefect, finite-size charge corrections, 17 runs: 2 s each on 4 vCPUs, summing to 34 s.", "Its runs, timed or not, include those on the perfect crystal, and any on an element, but not those behind its hull of competing phases."]}}